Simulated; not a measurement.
{"formula": "Ag2MgSnS4", "space_group": "I-4", "property": "surface energy and band edges", "of": {"face": "(1 1 2)", "terminations": ["2 S, with 2 S at 0.13 Å and Ag2MgSn at 0.90 Å beneath it as cut", "Ag2MgSn, with 2 S at 0.77 Å beneath it as cut"]}, "method": {"name": "r²SCAN on a slab", "program": "dft"}, "notes": ["The cut breaks 3.5 Ag–S (2.55 to 2.57 Å), 1.7 Mg–S (2.45 Å) and 1.7 Sn–S (2.41 Å) bonds per nm², for the two new faces together.", "The slab's two sides differ, so its energy and stress are their means, and any pair of numbers is in the order of the terminations.", "The slab is bare and stoichiometric. A learned potential (PET-OMat) chose its cut.", "The values leave out spin–orbit coupling.", "The remaining notes are on the crystal's structure and ground state.", "r²SCAN puts Cu's and Ag's filled d levels too high, so such a compound's gap is typically 0.6 to 1.1 eV too narrow, and can close."], "caution": "Some of these results are doubtful; see the notes after them.", "structure": {"cell": {"a": 5.84, "c": 11.214}, "sites": [["Ag", "2a", 0, 0, 0], ["Ag", "2c", 0, 0.5, 0.25], ["Mg", "2b", 0, 0, 0.5], ["Sn", "2d", 0, 0.5, 0.75], ["S", "8g", 0.2306, 0.254, 0.6254]], "relaxed_in": "r²SCAN", "starting_structure": "a calculated one from the Alexandria database", "slab": {"atoms": 48, "thickness_A": 19.9, "surface_cell": {"a": 6.96, "b": 8.26, "gamma": 90.0}}}, "values": {"mean_surface_energy_J_per_m2": null, "ionisation_energy_eV": null, "electron_affinity_eV": null}, "ground_state": {"method": "r²SCAN", "program": "dft", "energy_above_hull_meV_per_atom": 5, "magnetic_order": "none"}, "notes_on_the_results": {"notes": ["As cut, the slab has an electric field inside, from a polar cut or from charge that passes between its sides, and it wasn't relaxed. Another termination of this face needn't have one. Such a field tilts a slab's levels, and makes its energy depend on its thickness. So its figures are unreliable, and none is given as a value."], "on_the_method": {"known_error": "None applies, since it gives no value."}}, "run_times": {"this_property": ["The learned potential PET-OMat, first guess at the structure, which DFT may not use (8 atoms): 7 s on 4 vCPUs (AMD EPYC).", "The learned potential PET-OMat, screening and relaxations of candidate slabs, 4 runs (at most 128 atoms): from 73 s (1 face) to 4.6 min (14 faces) on 16 vCPUs (AMD EPYC), summing to 8.8 min.", "r²SCAN single point, 23 runs: from 14 s (32 atoms, 6 k-points, cell with vacuum) to 2.8 min (64 atoms, 40 k-points, cell with vacuum) on 16 vCPUs (AMD EPYC), summing to 22 min.", "r²SCAN single point, 7 runs: from 7 s (8 atoms, 54 k-points) to 26 s (8 atoms, 220 k-points) on 4 vCPUs (AMD EPYC), summing to 88 s.", "r²SCAN relaxation in a fixed cell, 5 runs (cell with vacuum): from 35 s (48 atoms, 4 k-points, 6 steps) to 93 s (80 atoms, 4 k-points, 9 steps) on 16 vCPUs (AMD EPYC), summing to 4.3 min.", "r²SCAN single point with band energies, 2 runs (cell with vacuum): 94 s (48 atoms, 20 k-points, bands at 20 k-points) and 2.4 min (80 atoms, 6 k-points, bands at 14 k-points) on 16 vCPUs (AMD EPYC).", "r²SCAN single point with band energies, 2 runs (8 atoms, bands at 1 k-point): 6 s (75 k-points) and 6 s (4×4×4 k-mesh) on 4 vCPUs (AMD EPYC).", "HSE06 single point (8 atoms, 75 k-points): 13 s on 16 vCPUs (AMD EPYC).", "HSE06 single point, 2 runs (cell with vacuum): 9.3 min (32 atoms, 6 k-points) and 45 min (48 atoms, 4 k-points) on 16 vCPUs.", "Together these used 25 vCPU-hours.", "These runs were for 7 cuts of its faces together."]}}